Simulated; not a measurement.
{"formula": "C26H10N4S4", "space_group": "P-1", "property": "refractive index and optical absorption", "method": {"name": "r²SCAN+rVV10 by independent particles, moved to HSE06's gap, without excitons, local fields, phonons or spin–orbit coupling", "program": "dft", "known_error": "In our tests on three crystals of molecules or rare-gas atoms the refractive index was 6 to 9% too high, partly because their relaxed cells are denser than the measured ones."}, "notes": ["Local fields, which are strong in a molecule or a molecular ion, would lower the index most along its bonds, and can halve the birefringence.", "The onsets rest on HSE06's gap, which is too narrow in such crystals, and leave out excitons, which lower a real edge and so take back much of that error, or reverse it. In our two tests, that gap lay 0.3 and 0.4 eV above the measured edge of absorption.", "Coordinates of k are in the reciprocal axes of the conventional cell."], "caution": "The crystal's structure or ground state is in some doubt; see the notes after the results.", "values": {"refractive_index_at_long_wavelengths": 2.46, "electronic_permittivity": 6.25, "refractive_index_at_589_nm": 1.44, "refractive_index_at_589_nm_by_polarisation": {"at 48° from c": 0.9, "at 35° from b": 1.15, "at 36° from a": 2.28}, "birefringence_at_long_wavelengths": 0.959, "birefringence_at_589_nm": 1.379, "abbe_number": null, "onset_of_direct_absorption_at_1_per_μm_eV": 0.97, "onset_above_band_gap_eV": 0.04, "onset_of_direct_absorption_at_10_per_μm_eV": 1.35, "direct_absorption_at_589_nm_per_μm": 30, "efficiency_of_an_ideal_solar_cell_0.5_μm_thick_by_direct_absorption_percent": 28.6}, "structure": {"cell": {"a": 7.468, "b": 7.75, "c": 9.176, "alpha": 101.64, "beta": 99.27, "gamma": 96.9}, "sites": [["C", "2i", 0.0371, 0.0307, 0.3634], ["C", "2i", 0.0634, 0.5164, 0.3664], ["C", "2i", 0.1141, 0.4433, 0.6129], ["C", "2i", 0.1347, 0.9405, 0.5926], ["C", "2i", 0.1647, 0.8616, 0.8304], ["C", "2i", 0.1709, 0.9709, 0.4542], ["C", "2i", 0.1733, 0.3712, 0.8636], ["C", "2i", 0.1733, 0.462, 0.4754], ["C", "2i", 0.2265, 0.3866, 0.7252], ["C", "2i", 0.2456, 0.8804, 0.7064], ["C", "2i", 0.2773, 0.8008, 0.9418], ["C", "2i", 0.4009, 0.3408, 0.7093], ["C", "2i", 0.4425, 0.7748, 0.9005], ["H", "2i", 0.1097, 0.5292, 0.2625], ["H", "2i", 0.2405, 0.7746, 0.0453], ["H", "2i", 0.2988, 0.9449, 0.4194], ["H", "2i", 0.3076, 0.4322, 0.4586], ["H", "2i", 0.4429, 0.2692, 0.0374], ["N", "2i", 0.1347, 0.3583, 0.9788], ["N", "2i", 0.4561, 0.6995, 0.3006], ["S", "2i", 0.0543, 0.0814, 0.1885], ["S", "2i", 0.4624, 0.8237, 0.7285]], "relaxed_in": "r²SCAN+rVV10", "starting_structure": "a measured one from the Crystallography Open Database"}, "ground_state": {"method": "r²SCAN+rVV10", "program": "dft", "energy_above_hull_meV_per_atom": 326, "magnetic_order": "none"}, "notes_on_the_results": {"notes": ["Every transition is moved up by 0.39 eV, which makes the least direct gap 0.94 eV, as in HSE06. That is also its band gap, to within 0.02 eV.", "The transition across r²SCAN+rVV10's least direct gap, at the zone-boundary point k = (0.5, 0.5, −0.5), is weak: its Kane energy 2|p|²/m is 0.04 eV, as a mean over polarisations. The first transition at that point whose mean Kane energy is 1 eV or more lies 0.96 eV higher.", "Some polarisation reaches 1 per μm at 0.94 eV, and each has done so by 3.11 eV. But they don't all reach it at once until 3.74 eV.", "Up to 8 eV, the mean ε₂, smoothed by 0.1 eV, has 8 peaks, of which the lowest in energy and the most prominent are 3.2 at 1.4 eV, 12 at 1.9 eV, 3.9 at 3.1 eV and 4.8 at 3.6 eV.", "Light of 589 nm lies above the direct gap, so the index there is the real part of a complex one, which we haven't tested and which can change fast with the wavelength. The mean index doesn't rise from 656 nm to 486, where it is 3.13 and 1.26, so it has no Abbe number.", "The mean indices, the absorption, its onsets and the efficiency are from n and k averaged over the three principal polarisations, whose permittivities are the eigenvalues of the complex tensor. The electronic permittivity is the mean of those eigenvalues in the static limit, and so needn't be the mean index squared. At 589 nm the three polarisations have indices of 0.90, 1.14 and 2.28, and coefficients 4πk/λ of 90, 0.79 and 0.13 per μm. The onsets that are given for single polarisations are for linear ones, which needn't be these. Where the polarisations differ much, a real film or powder can be far from their mean, depending on its grains' size and orientation. For the first polarisation, ε₁ is negative, and a flat face would reflect 83% of the light, so the coefficient says how fast light dies away inside the crystal, and not how much of a beam is absorbed. Strong transitions at lower photon energies push at least one polarisation's ε₁ near or below zero there. Local fields and those transitions' lifetimes would move and weaken that resonance, so the values at this wavelength are only rough.", "Sunlight (AM1.5G) offers 51.8 mA/cm² above the band gap of 0.93 eV, of which a film 500 nm thick on a mirror, with no reflection at its front, absorbs 48.4. With only the radiative loss of a perfect absorber with that gap, a film's efficiency would be 28.6%.", "At photon energies where a polarisation has a negative ε₁ and an ε₂ under 0.05, it reflects light and hardly absorbs it, so its k counts as zero in the absorption, the onsets and the efficiency.", "The remaining notes are on the crystal's structure and ground state.", "Its volume ends 6% smaller than in the measured structure from which it began. The calculation leaves out thermal and zero-point expansion.", "In our tests on crystals of molecules, so narrow a gap in r²SCAN+rVV10 was typically 25 to 40% narrower than HSE06's, which may itself be too narrow."]}, "run_times": {"this_property": ["HSE06 single point with band energies (44 atoms, 36 k-points, bands at 7 k-points): 27 s on 32 vCPUs (AMD EPYC).", "r²SCAN+rVV10 single point with independent-particle optics (44 atoms, 75 k-points, 195 bands, k·p interpolation between the k-points): 92 s on 16 vCPUs (Intel Xeon).", "r²SCAN+rVV10 single point with independent-particle optics (44 atoms, 75 k-points, 1 k-point for the optics, 54 empty bands): 33 s on 16 vCPUs (AMD EPYC).", "Together these used 48 vCPU-minutes."]}}